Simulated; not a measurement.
{"material": "amorphous SiO₂/largely crystalline HfO₂ with an oxide layer of 75% B and 25% Ag", "family": "dipole layers between amorphous silica and largely crystalline hafnia", "design": {"dopant": "Ag", "codopant": "B", "share": 75}, "added_cations_1e14_per_cm2": {"Ag": 1.81, "B": 5.44}, "method": "Learned potentials made this structure. NEP89 quenched the two films, and PET-MAD relaxed them, and then, with every mass set to 25 u, melted the middle of the stack at 5000 K, held it at 3200 K for 4.5 ps, cooled it to 1400 K in 9 ps and then to 100 K, and relaxed it. r²SCAN at 500 eV (PAW, Γ point, dipole correction) then relaxed it for up to 12 steps, towards 0.12 eV/Å. Atoms tagged 0 stayed where the potentials put them, and those tagged 2 moved as one body. The undoped stacks' and crystalline oxides' values were calculated beforehand in the DFT code, with the same PAW files. A threshold shift is the vacuum step of a blank, which is the same stack with a layer of HfO₂, less this stack's.", "check_against_measurements": "This method missed its check: for six elements, differences between mean shifts were 0.32 V off, where 0.25 was allowed and predicting no change gives 0.44. That supports a large change's direction, and not its size. The other quantities are unchecked. No measured shift was compared for Ag. No measured shift was compared for B.", "limits": "There is no silicon channel, gate metal or fixed charge, and the layer was put at the interface by hand. The potentials have no explicit long-range electrostatics. PET-MAD's energies favour large dipoles more than r²SCAN's do, so it probably exaggerates differences between layers. The slab's free faces can set its gap. The melt's height is fixed by an assumed volume for each oxide, which the added thickness mostly repeats.", "note": "This is one small glass. Its step scatters from glass to glass by 0.6 to 1.2 V, depending on the layer, so only the mean of many is a prediction. A state's shares are as the DFT code divides it among the atoms, and another division would give other shares.", "zero_of_the_shifts": "The blank only adds HfO₂ to HfO₂, which should shift nothing, yet its vacuum step lies 0.26 ± 0.05 V from that of the stack with no layer, for an unknown cause. So the zero of these shifts is unsure by about that much, and those from the blank were mostly more negative than the measured ones.", "threshold_shift_of_all_cells_V": {"mean": -0.613, "standard_error": 0.095, "cells": 127, "mean_from_the_stack_with_no_layer": -0.352}, "r2SCAN": {"vacuum_step_hafnia_less_silica_eV": -0.952, "slab_gap_eV": 3.387, "highest_filled_state_shares": {"Si": 0.0, "O": 0.4, "Hf": 0.03, "B": 0.0, "Ag": 0.57}, "lowest_empty_state_shares": {"Si": 0.04, "O": 0.51, "Hf": 0.24, "B": 0.02, "Ag": 0.2}, "threshold_shift_V": -1.13, "largest_force_left_eV_per_angstrom": 0.094, "dopants": {"Ag": {"effective_coordination_number": 3.51, "oxygen_bond_angstrom": 2.381, "share_of_its_oxygens_on_Si": 0.12, "share_of_its_oxygens_on_Hf": 0.88}, "B": {"effective_coordination_number": 2.78, "oxygen_bond_angstrom": 1.349, "share_of_its_oxygens_on_Si": 0.4, "share_of_its_oxygens_on_Hf": 0.47}}, "Si_O_Si_bridges": 44, "oxygens_on_one_Si": 8, "O_O_bonds": 0}, "structure_from_the_learned_potentials": {"cell_angstrom": [10.5, 10.5, 29.0], "elements": "Si Si Si O O Si O Si O O O O O Si O Si O Si O O O Si O O Si O O O O O Si Si Si O Si Si O Si O O O O Si O Si O O O O O Si Si O O O Si Si O O O Si O O Si O O O O O O O O Hf O O O Hf O O O O O O O O O O O Hf Hf O O O O Hf O Hf Hf Hf Hf Hf O O O O Hf O Hf O Hf Hf O O O O Hf O O Hf O Hf Hf Hf O O Hf Hf O Hf Hf O O O O Hf O O O O O O O O O B O O Ag O B O B O O O B Ag B O O O B", "tags": "100000100111101010100010000011111100110000011010001111111110111101101000122212212212222111111221112121211212122211211122211221112212212111221221111111111111111111", "positions_angstrom": [[4.276, 6.184, 12.092], [4.351, 6.326, 9.073], [2.448, 8.462, 8.224], [2.838, 4.144, 6.384], [7.627, 9.33, 5.526], [5.653, 1.527, 7.973], [5.187, 0.74, 9.299], [7.677, 0.293, 6.22], [6.146, 0.677, 6.654], [0.683, 4.415, 12.784], [7.511, 7.137, 13.202], [3.784, 6.396, 10.572], [4.018, 7.602, 12.893], [7.079, 5.138, 6.326], [7.579, 9.714, 11.283], [1.261, 4.443, 6.634], [2.069, 3.963, 10.668], [0.442, 7.311, 6.574], [4.385, 9.446, 11.085], [1.574, 8.473, 6.84], [0.241, 3.421, 5.832], [9.214, 2.897, 6.149], [8.502, 4.993, 12.29], [8.537, 1.519, 5.49], [8.112, 7.9, 6.156], [5.745, 7.101, 8.914], [7.882, 7.853, 7.777], [10.353, 6.924, 8.025], [10.003, 3.714, 10.536], [10.122, 10.196, 11.906], [0.134, 7.492, 9.52], [9.087, 9.98, 10.664], [7.426, 6.14, 11.911], [0.428, 6.099, 10.31], [7.291, 6.694, 8.766], [4.309, 4.074, 7.062], [5.77, 9.504, 13.322], [7.016, 10.339, 12.656], [3.362, 9.729, 8.572], [4.557, 2.524, 7.375], [8.149, 4.062, 5.765], [8.451, 0.153, 7.638], [8.473, 1.536, 8.507], [9.512, 8.578, 9.968], [3.968, 10.415, 9.884], [7.405, 5.312, 7.918], [1.479, 8.391, 9.52], [3.285, 7.091, 8.138], [7.002, 2.208, 8.576], [9.685, 7.836, 5.722], [4.285, 9.188, 12.687], [9.733, 3.958, 12.126], [7.778, 6.536, 10.335], [3.35, 5.014, 12.747], [9.299, 2.66, 13.003], [9.754, 9.706, 13.404], [3.213, 1.324, 13.902], [9.004, 0.907, 9.913], [0.341, 10.143, 14.461], [4.376, 4.826, 8.497], [2.18, 3.959, 12.311], [5.84, 5.743, 11.978], [2.564, 2.488, 12.952], [0.75, 4.536, 9.844], [0.984, 4.418, 8.253], [2.538, 1.278, 15.391], [3.225, 10.266, 13.32], [9.368, 2.627, 7.747], [8.241, 10.337, 13.736], [7.318, 6.586, 5.592], [1.026, 5.926, 5.996], [5.529, 4.662, 6.137], [6.602, 10.019, 19.157], [3.801, 6.432, 21.688], [6.288, 1.186, 23.447], [3.801, 9.932, 21.69], [9.267, 2.812, 19.383], [6.33, 6.433, 21.49], [1.083, 6.428, 21.511], [10.231, 4.624, 19.861], [6.287, 4.684, 23.444], [3.488, 1.178, 23.508], [7.647, 9.873, 17.393], [8.728, 8.18, 23.51], [1.042, 4.679, 23.467], [6.288, 8.189, 23.44], [9.057, 2.925, 21.696], [10.294, 1.136, 19.852], [1.388, 10.009, 16.093], [3.787, 8.246, 18.105], [2.83, 8.768, 16.385], [9.904, 3.136, 17.541], [6.688, 4.598, 15.637], [6.33, 9.939, 21.486], [2.34, 6.429, 23.091], [10.492, 9.276, 17.431], [0.76, 6.392, 19.382], [1.207, 2.824, 16.644], [10.175, 1.177, 21.99], [3.711, 1.148, 18.161], [7.581, 9.93, 23.075], [5.292, 2.271, 17.584], [1.084, 9.93, 21.51], [7.691, 3.893, 18.67], [5.354, 4.746, 19.81], [2.339, 2.928, 23.09], [0.018, 6.59, 17.482], [10.172, 4.677, 21.993], [10.463, 8.172, 19.834], [7.58, 6.43, 23.077], [2.339, 9.93, 23.091], [9.057, 9.928, 21.694], [9.744, 5.32, 15.69], [7.797, 6.311, 17.763], [6.332, 2.928, 21.488], [0.787, 9.998, 19.264], [4.858, 1.19, 19.849], [2.778, 2.935, 17.922], [7.58, 2.926, 23.076], [3.488, 8.179, 23.507], [4.919, 4.682, 21.971], [6.051, 2.87, 19.284], [6.32, 6.588, 19.254], [1.085, 2.924, 21.508], [3.803, 2.931, 21.692], [8.28, 4.611, 16.82], [8.682, 8.191, 17.358], [8.248, 3.001, 15.126], [4.918, 8.183, 21.969], [4.92, 1.182, 21.97], [7.574, 1.417, 19.44], [1.044, 8.181, 23.468], [8.726, 4.676, 23.508], [7.646, 8.261, 19.278], [10.173, 8.18, 21.993], [5.148, 8.258, 19.808], [2.525, 6.911, 18.913], [6.368, 3.351, 13.623], [1.044, 1.181, 23.468], [8.73, 1.176, 23.509], [1.403, 0.884, 17.594], [9.058, 6.429, 21.698], [3.487, 4.681, 23.506], [2.735, 9.879, 19.07], [7.046, 3.665, 14.746], [2.826, 0.944, 10.483], [0.051, 2.425, 15.025], [6.145, 10.205, 15.7], [5.062, 6.74, 17.725], [5.855, 2.128, 13.356], [8.276, 7.829, 15.409], [0.287, 5.625, 16.508], [4.79, 1.694, 14.101], [5.014, 9.993, 17.758], [1.413, 4.86, 16.55], [1.886, 1.338, 9.657], [3.822, 4.858, 17.64], [9.419, 2.66, 14.376], [9.612, 8.093, 13.456], [6.443, 1.337, 12.414], [1.057, 1.604, 8.812], [8.46, 7.633, 14.078]]}, "structure_after_r2SCAN": {"cell_angstrom": [10.5, 10.5, 29.0], "elements": "Si Si Si O O Si O Si O O O O O Si O Si O Si O O O Si O O Si O O O O O Si Si Si O Si Si O Si O O O O Si O Si O O O O O Si Si O O O Si Si O O O Si O O Si O O O O O O O O Hf O O O Hf O O O O O O O O O O O Hf Hf O O O O Hf O Hf Hf Hf Hf Hf O O O O Hf O Hf O Hf Hf O O O O Hf O O Hf O Hf Hf Hf O O Hf Hf O Hf Hf O O O O Hf O O O O O O O O O B O O Ag O B O B O O O B Ag B O O O B", "tags": "100000100111101010100010000011111100110000011010001111111110111101101000122212212212222111111221112121211212122211211122211221112212212111221221111111111111111111", "positions_angstrom": [[4.314, 6.211, 12.091], [4.351, 6.326, 9.073], [2.448, 8.462, 8.224], [2.838, 4.144, 6.384], [7.627, 9.33, 5.526], [5.653, 1.527, 7.973], [5.186, 0.748, 9.296], [7.677, 0.293, 6.22], [6.146, 0.677, 6.654], [0.723, 4.442, 12.755], [7.551, 7.167, 13.162], [3.8, 6.413, 10.575], [4.077, 7.633, 12.888], [7.079, 5.138, 6.326], [7.617, 9.709, 11.205], [1.261, 4.443, 6.634], [2.106, 3.995, 10.637], [0.442, 7.311, 6.574], [4.414, 9.453, 11.056], [1.574, 8.473, 6.84], [0.241, 3.421, 5.832], [9.214, 2.897, 6.149], [8.543, 5.008, 12.269], [8.537, 1.519, 5.49], [8.112, 7.9, 6.156], [5.745, 7.101, 8.914], [7.882, 7.853, 7.777], [10.353, 6.924, 8.025], [10.036, 3.712, 10.522], [10.198, 10.182, 11.792], [0.145, 7.489, 9.514], [9.122, 9.979, 10.596], [7.46, 6.149, 11.896], [0.439, 6.105, 10.31], [7.291, 6.694, 8.766], [4.309, 4.074, 7.062], [5.846, 9.545, 13.252], [7.093, 10.371, 12.573], [3.362, 9.729, 8.572], [4.557, 2.524, 7.375], [8.149, 4.062, 5.765], [8.451, 0.153, 7.638], [8.473, 1.536, 8.507], [9.511, 8.577, 9.895], [3.966, 10.422, 9.874], [7.405, 5.312, 7.918], [1.488, 8.386, 9.521], [3.285, 7.091, 8.138], [7.002, 2.208, 8.576], [9.685, 7.836, 5.722], [4.347, 9.213, 12.66], [9.773, 3.973, 12.112], [7.805, 6.536, 10.318], [3.382, 5.043, 12.74], [9.356, 2.664, 12.966], [9.836, 9.714, 13.295], [3.31, 1.387, 13.808], [9.046, 0.931, 9.892], [0.466, 10.155, 14.294], [4.376, 4.826, 8.497], [2.218, 3.997, 12.276], [5.871, 5.762, 11.96], [2.604, 2.516, 12.87], [0.77, 4.55, 9.84], [0.984, 4.418, 8.253], [2.672, 1.382, 15.306], [3.306, 10.314, 13.274], [9.368, 2.627, 7.747], [8.335, 10.374, 13.627], [7.318, 6.586, 5.592], [1.026, 5.926, 5.996], [5.529, 4.662, 6.137], [6.674, 10.18, 18.981], [3.873, 6.59, 21.484], [6.36, 1.343, 23.243], [3.873, 10.089, 21.486], [9.33, 2.961, 19.211], [6.403, 6.59, 21.287], [1.156, 6.586, 21.308], [10.285, 4.794, 19.672], [6.36, 4.841, 23.241], [3.561, 1.336, 23.304], [7.769, 10.028, 17.26], [8.8, 8.337, 23.307], [1.115, 4.836, 23.264], [6.36, 8.346, 23.237], [9.13, 3.083, 21.492], [10.356, 1.288, 19.652], [1.464, 10.153, 15.949], [3.857, 8.369, 17.92], [2.893, 8.904, 16.217], [10.036, 3.348, 17.405], [6.804, 4.719, 15.477], [6.402, 10.096, 21.283], [2.412, 6.587, 22.887], [10.578, 9.434, 17.273], [0.84, 6.535, 19.186], [1.31, 2.985, 16.497], [10.248, 1.334, 21.787], [3.788, 1.273, 17.939], [7.653, 10.088, 22.871], [5.362, 2.413, 17.375], [1.157, 10.088, 21.306], [7.758, 4.004, 18.458], [5.425, 4.901, 19.597], [2.412, 3.085, 22.887], [0.123, 6.703, 17.261], [10.245, 4.834, 21.789], [10.533, 8.314, 19.613], [7.653, 6.587, 22.874], [2.412, 10.087, 22.888], [9.13, 10.085, 21.49], [9.828, 5.453, 15.454], [7.921, 6.439, 17.651], [6.405, 3.086, 21.284], [0.881, 10.161, 19.089], [4.916, 1.344, 19.642], [2.88, 3.097, 17.745], [7.653, 3.084, 22.873], [3.56, 8.337, 23.303], [4.991, 4.839, 21.768], [6.106, 3.018, 19.076], [6.389, 6.733, 19.063], [1.157, 3.081, 21.305], [3.876, 3.088, 21.488], [8.406, 4.768, 16.658], [8.79, 8.337, 17.276], [8.32, 3.032, 15.085], [4.99, 8.341, 21.765], [4.993, 1.339, 21.767], [7.627, 1.562, 19.268], [1.116, 8.338, 23.264], [8.799, 4.834, 23.305], [7.712, 8.415, 19.13], [10.246, 8.337, 21.789], [5.206, 8.394, 19.612], [2.616, 7.004, 18.712], [6.5, 3.38, 13.52], [1.117, 1.338, 23.264], [8.803, 1.333, 23.306], [1.492, 1.041, 17.464], [9.13, 6.586, 21.495], [3.559, 4.838, 23.302], [2.82, 9.992, 18.887], [7.146, 3.719, 14.652], [2.818, 0.95, 10.462], [0.105, 2.346, 14.972], [6.212, 9.98, 15.547], [5.192, 6.931, 17.486], [5.961, 2.177, 13.235], [8.334, 7.944, 15.327], [0.387, 5.761, 16.26], [4.871, 1.78, 13.947], [5.093, 10.127, 17.572], [1.522, 5.001, 16.258], [1.912, 1.341, 9.595], [4.027, 4.986, 17.262], [9.472, 2.638, 14.343], [9.664, 8.107, 13.356], [6.538, 1.365, 12.302], [1.123, 1.597, 8.711], [8.515, 7.682, 14.013]]}, "run_times": ["melt and quench of 2 cells with the learned potential PET-MAD, 64 runs (162 atoms): 2,825 to 5,617 s each on 4 vCPUs (AMD EPYC, Intel Xeon).", "r²SCAN relaxation, 127 runs (162 atoms): 125 to 1,172 s each on 16 vCPUs (AMD EPYC, Intel Xeon).", "HSE06 single point, 4 runs (162 atoms): 470 to 717 s each on 16 vCPUs (AMD EPYC, Intel Xeon)."]}